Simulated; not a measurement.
{"material": "amorphous SiO₂/largely crystalline HfO₂ with an oxide layer of 75% Sr and 25% Pr", "family": "dipole layers between amorphous silica and largely crystalline hafnia", "design": {"dopant": "Sr", "codopant": "Pr", "share": 25}, "added_cations_1e14_per_cm2": {"Pr": 1.81, "Sr": 5.44}, "method": "Learned potentials made this structure. NEP89 quenched the two films, and PET-MAD relaxed them, and then, with every mass set to 25 u, melted the middle of the stack at 5000 K, held it at 3200 K for 4.5 ps, cooled it to 1400 K in 9 ps and then to 100 K, and relaxed it. r²SCAN in our DFT code at 500 eV (PAW, Γ point, dipole correction) then relaxed it for up to 12 steps, towards 0.12 eV/Å. Atoms tagged 0 stayed where the potentials put them, and those tagged 2 moved as one body. The undoped stacks' and crystalline oxides' values were calculated beforehand in our DFT code, with the same PAW files. A threshold shift is the vacuum step of a blank, which is the same stack with a layer of HfO₂, less this stack's. The learned potential is poor for open 4f shells, so it melted La in place of Pr, and only the DFT relaxation tells the two apart. There Pr is trivalent, with its 4f electrons held in the core, so their levels are left out of the gap.", "check_against_measurements": "This method missed its check: for six elements, differences between mean shifts were 0.32 V off, where 0.25 was allowed and predicting no change gives 0.44. That supports a large change's direction, and not its size. The other quantities are unchecked. No measured shift was compared for Pr. Measured with Sr alone, in other stacks: the most negative of five caps of unknown dose (Kirsch et al., Applied Physics Letters, 2008), whose shifts were 0.25 to 0.6 V in size (Sivasubramani et al., VLSI Symposium 2007).", "limits": "There is no silicon channel, gate metal or fixed charge, and the layer was put at the interface by hand. The potentials have no explicit long-range electrostatics. PET-MAD's energies favour large dipoles more than r²SCAN's do, so it probably exaggerates differences between layers. The slab's free faces can set its gap. The melt's height is fixed by an assumed volume for each oxide, which the added thickness mostly repeats.", "note": "This is one small glass. Its step scatters from glass to glass by 0.6 to 1.2 V, depending on the layer, so only the mean of many is a prediction. A state's shares are as our DFT code divides it among the atoms, and another division would give other shares.", "caution": "Some of these results are doubtful; see the notes after them.", "zero_of_the_shifts": "The blank only adds HfO₂ to HfO₂, which should shift nothing, yet its vacuum step lies 0.26 ± 0.05 V from that of the stack with no layer, for an unknown cause. So the zero of these shifts is unsure by about that much, and those from the blank were mostly more negative than the measured ones.", "threshold_shift_of_all_cells_V": {"mean": -0.888, "standard_error": 0.077, "cells": 127, "mean_from_the_stack_with_no_layer": -0.621}, "r2SCAN": {"vacuum_step_hafnia_less_silica_eV": -2.265, "slab_gap_eV": 3.485, "highest_filled_state_shares": {"O": 0.95, "Si": 0.04, "Hf": 0.0, "Pr": 0.0, "Sr": 0.01}, "lowest_empty_state_shares": {"O": 0.39, "Si": 0.0, "Hf": 0.61, "Pr": 0.0, "Sr": 0.0}, "threshold_shift_V": 1.718, "largest_force_left_eV_per_angstrom": 0.13, "dopants": {"Pr": {"effective_coordination_number": 4.53, "oxygen_bond_angstrom": 2.37, "share_of_its_oxygens_on_Si": 0.7, "share_of_its_oxygens_on_Hf": 0.2}, "Sr": {"effective_coordination_number": 4.75, "oxygen_bond_angstrom": 2.519, "share_of_its_oxygens_on_Si": 0.72, "share_of_its_oxygens_on_Hf": 0.4}}, "Si_O_Si_bridges": 41, "oxygens_on_one_Si": 14, "O_O_bonds": 0}, "structure_from_the_learned_potentials": {"cell_angstrom": [10.5, 10.5, 29.0], "elements": "O O Si Si O O O O O Si O O O Si Si Si O O Si O Si O O Si O Si O Si O O O O O O O Si Si O Si O Si Si Si O O O Si Si O Si O O O O Si O O Si O O O O O O Si O O O O O Si O Hf O O O O Hf Hf Hf O O O O O Hf O Hf O Hf O O O O Hf Hf O O Hf O O O Hf Hf Hf O O O O Hf O O Hf O O Hf Hf O O O O O O O O Hf O Hf O O O O Hf O O O Hf Hf O Hf O O Hf O Pr O O Sr Pr O O Sr Sr Sr Sr O Sr O O O O", "tags": "01011100010100111110101100111011011000000010000101000001101110110101001122121222111121212111222212121112122211222112112212211112111212212221121211111111111111111", "positions_angstrom": [[4.548, 9.423, 6.273], [9.927, 3.666, 9.204], [1.286, 8.733, 8.882], [0.741, 2.81, 9.668], [4.572, 9.526, 12.219], [3.608, 2.194, 11.111], [8.358, 1.677, 8.443], [8.595, 7.397, 7.736], [8.01, 4.345, 7.548], [5.075, 5.608, 10.026], [7.079, 8.586, 5.783], [0.493, 2.171, 11.078], [4.397, 6.359, 8.66], [4.321, 5.8, 7.163], [4.72, 5.671, 13.076], [4.221, 10.34, 13.537], [9.052, 6.307, 10.207], [6.137, 5.65, 13.945], [9.658, 5.258, 13.626], [0.946, 1.65, 8.425], [9.351, 7.506, 9.178], [2.76, 8.645, 8.194], [6.32, 1.053, 9.842], [3.648, 2.729, 12.631], [8.089, 6.135, 5.557], [7.242, 4.876, 6.204], [7.443, 7.472, 12.128], [3.575, 2.958, 9.664], [4.466, 6.209, 11.455], [6.336, 0.711, 5.301], [6.654, 5.649, 10.366], [10.31, 3.775, 14.113], [6.229, 2.314, 7.34], [6.834, 6.877, 16.14], [2.251, 3.117, 13.339], [0.662, 1.818, 6.814], [0.393, 9.435, 6.207], [3.767, 2.085, 8.275], [6.037, 2.273, 5.743], [2.039, 2.406, 6.238], [8.977, 3.139, 8.012], [6.831, 1.205, 8.341], [1.559, 0.005, 15.069], [0.237, 0.528, 5.908], [6.647, 10.227, 7.72], [4.456, 2.57, 5.602], [3.451, 2.866, 6.857], [7.912, 6.16, 11.331], [1.895, 8.942, 5.765], [1.226, 3.042, 14.575], [9.952, 2.892, 6.729], [6.951, 3.549, 5.231], [3.434, 4.455, 7.14], [9.718, 8.455, 5.614], [8.378, 7.651, 6.149], [4.54, 4.052, 12.875], [2.123, 3.685, 9.587], [3.227, 8.516, 6.62], [8.723, 8.846, 9.828], [0.782, 1.44, 14.673], [0.427, 9.39, 15.158], [3.613, 6.975, 6.293], [6.912, 4.014, 16.052], [4.739, 4.058, 9.773], [6.135, 9.835, 6.222], [8.655, 5.651, 14.884], [0.512, 7.299, 9.058], [8.64, 5.052, 12.363], [0.296, 9.447, 7.82], [5.799, 5.492, 6.597], [7.063, 5.47, 15.311], [1.396, 9.343, 10.355], [1.295, 0.11, 22.239], [5.13, 8.864, 21.76], [8.938, 7.107, 19.827], [10.426, 0.114, 23.712], [0.98, 7.076, 20.119], [9.132, 1.859, 23.339], [1.294, 7.11, 22.238], [9.132, 8.858, 23.342], [6.214, 1.693, 17.953], [9.001, 0.07, 19.51], [3.322, 5.089, 18.604], [5.132, 9.948, 14.805], [5.175, 7.113, 23.718], [7.484, 7.122, 18.285], [7.986, 0.109, 23.768], [4.953, 5.495, 19.708], [2.407, 1.86, 21.956], [10.031, 5.36, 19.622], [6.041, 3.572, 19.977], [8.719, 2.034, 17.903], [10.427, 7.112, 23.713], [7.986, 3.61, 23.766], [3.879, 8.858, 23.343], [6.543, 7.11, 22.244], [7.836, 0.136, 15.92], [10.379, 5.366, 21.755], [2.213, 0.013, 18.41], [7.655, 1.86, 21.956], [6.277, 8.915, 18.044], [8.671, 5.382, 17.948], [7.493, 3.685, 18.197], [1.294, 3.61, 22.239], [4.953, 8.926, 19.62], [7.986, 7.109, 23.769], [5.175, 0.112, 23.717], [7.655, 5.361, 21.955], [0.817, 5.454, 18.051], [5.059, 1.717, 19.631], [7.657, 8.859, 21.956], [5.175, 3.612, 23.718], [3.879, 5.359, 23.344], [8.879, 3.64, 19.814], [1.001, 3.625, 19.977], [3.88, 1.858, 23.345], [7.689, 0.083, 17.841], [6.303, 7.174, 20.06], [10.38, 8.864, 21.756], [5.129, 5.364, 21.761], [3.592, 2.354, 18.311], [10.426, 3.611, 23.711], [2.734, 3.611, 23.766], [8.062, 10.485, 12.572], [0.98, 1.761, 18.139], [10.046, 1.868, 19.561], [2.597, 10.036, 13.842], [6.544, 0.109, 22.245], [6.269, 0.106, 20.102], [6.168, 5.426, 18.198], [3.815, 7.18, 19.962], [2.734, 0.109, 23.767], [2.324, 7.045, 18.553], [10.379, 1.865, 21.754], [2.408, 8.86, 21.952], [0.983, 0.077, 20.1], [9.131, 5.36, 23.341], [6.543, 3.61, 22.244], [5.128, 1.865, 21.76], [1.967, 3.616, 18.068], [1.008, 8.808, 18.179], [2.734, 7.11, 23.766], [10.07, 8.828, 19.601], [2.407, 5.36, 21.954], [0.19, 7.252, 16.025], [4.323, 1.515, 13.516], [2.284, 7.016, 16.529], [4.415, 7.891, 15.938], [6.691, 9.58, 10.955], [8.86, 8.611, 17.768], [0.257, 6.415, 13.663], [7.467, 8.799, 14.295], [8.766, 1.565, 14.276], [4.699, 1.843, 16.068], [9.91, 0.207, 10.664], [1.872, 3.512, 15.98], [2.418, 7.949, 12.152], [3.733, 6.642, 13.846], [2.529, 0.298, 16.341], [3.535, 8.805, 18.112], [3.731, 0.151, 19.766]]}, "structure_after_r2SCAN": {"cell_angstrom": [10.5, 10.5, 29.0], "elements": "O O Si Si O O O O O Si O O O Si Si Si O O Si O Si O O Si O Si O Si O O O O O O O Si Si O Si O Si Si Si O O O Si Si O Si O O O O Si O O Si O O O O O O Si O O O O O Si O Hf O O O O Hf Hf Hf O O O O O Hf O Hf O Hf O O O O Hf Hf O O Hf O O O Hf Hf Hf O O O O Hf O O Hf O O Hf Hf O O O O O O O O Hf O Hf O O O O Hf O O O Hf Hf O Hf O O Hf O Pr O O Sr Pr O O Sr Sr Sr Sr O Sr O O O O", "tags": "01011100010100111110101100111011011000000010000101000001101110110101001122121222111121212111222212121112122211222112112212211112111212212221121211111111111111111", "positions_angstrom": [[4.548, 9.423, 6.273], [9.903, 3.64, 9.234], [1.286, 8.733, 8.882], [0.629, 2.668, 9.698], [4.616, 9.208, 12.182], [3.49, 1.886, 10.949], [8.358, 1.677, 8.443], [8.595, 7.397, 7.736], [8.01, 4.345, 7.548], [4.975, 5.505, 9.945], [7.079, 8.586, 5.783], [0.305, 1.935, 11.041], [4.397, 6.359, 8.66], [4.321, 5.8, 7.163], [4.386, 5.334, 12.876], [3.822, 9.968, 13.32], [9.017, 6.303, 10.151], [5.862, 5.382, 13.583], [9.294, 4.884, 13.3], [0.946, 1.65, 8.425], [9.352, 7.544, 9.173], [2.76, 8.645, 8.194], [6.244, 1.076, 9.811], [3.379, 2.377, 12.462], [8.089, 6.135, 5.557], [7.242, 4.876, 6.204], [7.319, 7.35, 11.981], [3.472, 2.866, 9.654], [4.265, 5.987, 11.347], [6.336, 0.711, 5.301], [6.552, 5.64, 10.133], [9.855, 3.373, 13.699], [6.229, 2.314, 7.34], [6.392, 6.5, 15.784], [1.949, 2.709, 13.13], [0.662, 1.818, 6.814], [0.393, 9.435, 6.207], [3.767, 2.085, 8.275], [6.037, 2.273, 5.743], [2.039, 2.406, 6.238], [8.977, 3.139, 8.012], [6.831, 1.205, 8.341], [0.994, -0.42, 14.505], [0.237, 0.528, 5.908], [6.647, 10.227, 7.72], [4.456, 2.57, 5.602], [3.451, 2.866, 6.857], [7.766, 6.076, 11.133], [1.895, 8.942, 5.765], [0.708, 2.567, 14.133], [9.952, 2.892, 6.729], [6.951, 3.549, 5.231], [3.434, 4.455, 7.14], [9.718, 8.455, 5.614], [8.378, 7.651, 6.149], [4.215, 3.716, 12.748], [2.017, 3.588, 9.744], [3.227, 8.516, 6.62], [8.822, 8.893, 9.894], [0.191, 0.991, 14.084], [-0.086, 8.921, 14.378], [3.613, 6.975, 6.293], [6.469, 3.631, 15.62], [4.645, 3.955, 9.78], [6.135, 9.835, 6.222], [8.32, 5.261, 14.608], [0.512, 7.299, 9.058], [8.288, 4.791, 12.051], [0.296, 9.447, 7.82], [5.799, 5.492, 6.597], [6.698, 5.118, 14.969], [1.418, 9.212, 10.403], [0.378, -0.332, 21.796], [4.212, 8.422, 21.317], [8.087, 6.686, 19.447], [9.509, -0.328, 23.269], [0.108, 6.649, 19.672], [8.215, 1.418, 22.896], [0.377, 6.668, 21.795], [8.215, 8.416, 22.899], [5.335, 1.307, 17.54], [8.128, -0.34, 19.13], [2.451, 4.609, 18.216], [4.358, 9.571, 14.783], [4.258, 6.671, 23.275], [6.673, 6.699, 17.908], [7.069, -0.332, 23.325], [4.108, 5.047, 19.246], [1.489, 1.418, 21.513], [9.173, 4.931, 19.194], [5.163, 3.156, 19.544], [7.855, 1.62, 17.483], [9.51, 6.671, 23.27], [7.069, 3.169, 23.323], [2.962, 8.417, 22.9], [5.626, 6.668, 21.801], [7.119, -0.278, 15.643], [9.462, 4.924, 21.312], [1.357, -0.407, 17.983], [6.737, 1.418, 21.513], [5.396, 8.445, 17.623], [7.809, 4.951, 17.622], [6.655, 3.254, 17.794], [0.377, 3.168, 21.796], [4.067, 8.478, 19.188], [7.069, 6.667, 23.326], [4.258, -0.33, 23.274], [6.738, 4.919, 21.512], [-0.046, 5.002, 17.603], [4.177, 1.282, 19.213], [6.74, 8.418, 21.513], [4.258, 3.17, 23.275], [2.961, 4.918, 22.901], [7.999, 3.197, 19.414], [0.109, 3.181, 19.558], [2.962, 1.417, 22.902], [6.798, -0.355, 17.508], [5.432, 6.711, 19.639], [9.463, 8.423, 21.313], [4.211, 4.923, 21.318], [2.663, 1.872, 17.975], [9.509, 3.17, 23.268], [1.817, 3.169, 23.323], [7.662, 10.358, 12.564], [0.078, 1.323, 17.692], [9.164, 1.444, 19.128], [2.151, 9.752, 13.341], [5.627, -0.333, 21.802], [5.395, -0.332, 19.65], [5.262, 5.026, 17.673], [2.955, 6.721, 19.506], [1.817, -0.332, 23.324], [1.469, 6.581, 18.115], [9.462, 1.423, 21.311], [1.491, 8.419, 21.509], [0.115, -0.379, 19.652], [8.214, 4.918, 22.898], [5.626, 3.169, 21.801], [4.211, 1.424, 21.317], [1.089, 3.176, 17.662], [0.133, 8.377, 17.684], [1.816, 6.668, 23.323], [9.218, 8.405, 19.156], [1.49, 4.919, 21.511], [-0.528, 7.004, 15.551], [4.01, 1.141, 13.329], [1.543, 6.557, 16.121], [3.765, 7.399, 15.7], [6.614, 9.549, 10.755], [8.001, 8.223, 17.428], [-0.079, 6.01, 13.334], [6.652, 8.563, 13.972], [7.939, 1.458, 14.302], [3.742, 1.451, 15.759], [10.044, -0.164, 11.461], [1.229, 2.948, 15.618], [1.8, 7.204, 11.873], [3.303, 6.188, 13.657], [1.721, -0.15, 15.92], [2.644, 8.38, 17.721], [2.866, -0.296, 19.354]]}, "notes_on_the_results": {"known_limit": "Where our DFT code holds a lanthanide's 4f shell in the core, it uses pslibrary's PAW files with an added f projector. That projector was set by agreement with VASP, so a repeat in VASP isn't wholly independent. "}, "run_times": ["melt and quench of 2 cells with the learned potential PET-MAD, 64 runs (161 atoms): 2,069 to 5,123 s each on 4 vCPUs (AMD EPYC, Intel Xeon).", "r²SCAN relaxation in our DFT code, 127 runs (161 atoms): 134 to 1,292 s each on 16 vCPUs (AMD EPYC, Intel Xeon).", "HSE06 single point in our DFT code, 4 runs (161 atoms): 418 to 782 s each on 16 vCPUs (AMD EPYC, Intel Xeon)."]}